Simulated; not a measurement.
{"material": "amorphous Dy₁O₀.₉₁N₀.₃₉ on 4H-SiC", "family": "amorphous insulators on GaN and silicon carbide", "design": {"channel": "4H-SiC", "host": "Dy", "guest": null, "share": 0.4, "nitrogen": 0.3}, "what": "one periodic stack of amorphous Dy₁O₀.₉₁N₀.₃₉ and 4H-SiC(0001), with two interfaces", "formula": "Dy41C120H24N19O45Si120", "method": "Quenched from the melt with the learned potential PET-MAD, and partly relaxed in r²SCAN (our DFT code) with the channel's inner planes held. The barriers use this stack's line-up, HSE06 edges for the channel, and dielectric-dependent PBE0 edges for the vibrating glass. The channel is two mirrored halves, whose backs are capped with hydrogen and face each other across a gap.", "check_against_measurements": {"summary": "Barriers for holes were compared with 18 photoemission values from three groups, mostly of simple oxides on GaN. A change of insulator within one group's values was 0.63 eV off, against 1.03 eV for predicting no change, but among the metal oxides alone it was hardly better than predicting no change. Barriers for electrons failed the same check (1.6 eV off, no better than no change), and oxynitrides, the interface's own dipole and the other properties are unchecked.", "properties": {"barrier for holes": {"bar": "missed, with an error in a change of 0.63 eV, where 0.5 was allowed and predicting no change gives 1.03", "least_change_taken_as_resolved": "0.65 eV"}}, "failed": {"barrier for electrons": "an error in a change of 1.63 eV, against a bar of 0.50 and 1.60 for predicting no change"}}, "known_limit": "Against 12 measured cases on GaN and SiC, ten of this method's conduction edges were within about 0.8 eV, as often high as low. MgO's was about 3 eV too low, and that of an oxide of Al and Ti 1.5 eV too high. So a change in the barrier for electrons between insulators was no better than predicting none. Where our DFT code holds a lanthanide's 4f shell in the core, it uses pslibrary's PAW files with an added f projector. That projector was set by agreement with VASP, so a repeat in VASP isn't wholly independent.", "caveats": ["The learned potential treated Dy as Y. DFT has Dy with its 4f shell in the core, so the edges leave out any 4f levels.", "By our own rule, a cell is partly crystallised if its cations' strongest Bragg peak is over half a perfect crystal's. Glassy ones have 0.15 to 0.4 of it, and some lie between.", "The hybrid's gaps of these glasses can miss those of real films by about 2 eV either way. Silica's is 9.9 eV against a measured 8.9 (Afanas'ev and Stesmans, 2000), and MgO's barriers on GaN are 2.3 eV for holes and 0.1 for electrons, against a measured 1.2 and 2.8 (Supardan and colleagues, 2019)."], "quench_ps": 13.8, "partly_crystallised": false, "strongest_bragg_peak_of_the_cations": 0.422, "barriers_ev": {"electrons": -0.574, "holes": 0.662}, "r2scan_gap_at_one_k_point_ev": 1.139, "largest_force_left_ev_angstrom": 0.588, "structure_from_learned_potential": {"lattice_angstrom": [[9.228, 5.328, 0.0], [-9.228, 5.328, 0.0], [0.0, 0.0, 47.357]], "sites_fractional": [["Si", 0.0154, 0.5048, 0.5802], ["Si", 0.164, 0.8429, 0.5821], ["Si", 0.9916, 0.995, 0.5783], ["Si", 0.1617, 0.3224, 0.5781], ["Si", 0.3344, 0.6678, 0.5754], ["Si", 0.3418, 0.1667, 0.5779], ["Si", 0.491, 0.4948, 0.5787], ["Si", 0.6645, 0.8294, 0.5791], ["Si", 0.5014, 0.9966, 0.5802], ["Si", 0.6703, 0.3367, 0.5791], ["Si", 0.8314, 0.6619, 0.5818], ["Si", 0.8311, 0.1766, 0.5807], ["C", 0.1702, 0.6756, 0.5662], ["C", 0.3346, 0.9983, 0.5656], ["C", 0.167, 0.1595, 0.5653], ["C", 0.3265, 0.4956, 0.565], ["C", 0.5022, 0.8319, 0.5647], ["C", 0.5026, 0.3361, 0.565], ["C", 0.6636, 0.662, 0.5664], ["C", 0.8285, 0.0023, 0.5662], ["C", 0.6639, 0.1673, 0.5654], ["C", 0.8415, 0.5012, 0.5668], ["C", 0.9948, 0.8304, 0.5661], ["C", 0.0023, 0.334, 0.5654], ["Si", 0.167, 0.6687, 0.5259], ["Si", 0.3333, 0.9994, 0.5261], ["Si", 0.1665, 0.1648, 0.5256], ["Si", 0.3321, 0.4994, 0.5251], ["Si", 0.5006, 0.8334, 0.5252], ["Si", 0.5009, 0.3338, 0.5255], ["Si", 0.6666, 0.6659, 0.5262], ["Si", 0.832, 0.0005, 0.5261], ["Si", 0.6661, 0.1668, 0.526], ["Si", 0.8353, 0.5004, 0.5265], ["Si", 0.9991, 0.8324, 0.5263], ["Si", 0.9998, 0.3334, 0.5258], ["C", 0.1667, 0.5, 0.5123], ["C", 0.3333, 0.8333, 0.5123], ["C", 0.1667, 1.0, 0.5123], ["C", 0.3333, 0.3333, 0.5123], ["C", 0.5, 0.6667, 0.5123], ["C", 0.5, 0.1667, 0.5123], ["C", 0.6667, 0.5, 0.5123], ["C", 0.8333, 0.8333, 0.5123], ["C", 0.6667, 1.0, 0.5123], ["C", 0.8333, 0.3333, 0.5123], ["C", 0.0, 0.6667, 0.5123], ["C", 0.0, 0.1667, 0.5123], ["Si", 0.1667, 0.5, 0.4723], ["Si", 0.3333, 0.8333, 0.4723], ["Si", 0.1667, 1.0, 0.4723], ["Si", 0.3333, 0.3333, 0.4723], ["Si", 0.5, 0.6667, 0.4723], ["Si", 0.5, 0.1667, 0.4723], ["Si", 0.6667, 0.5, 0.4723], ["Si", 0.8333, 0.8333, 0.4723], ["Si", 0.6667, 1.0, 0.4723], ["Si", 0.8333, 0.3333, 0.4723], ["Si", 0.0, 0.6667, 0.4723], ["Si", 0.0, 0.1667, 0.4723], ["C", 0.1667, 0.6667, 0.459], ["C", 0.3333, 0.0, 0.459], ["C", 0.1667, 0.1667, 0.459], ["C", 0.3333, 0.5, 0.459], ["C", 0.5, 0.8333, 0.459], ["C", 0.5, 0.3333, 0.459], ["C", 0.6667, 0.6667, 0.459], ["C", 0.8333, 0.0, 0.459], ["C", 0.6667, 0.1667, 0.459], ["C", 0.8333, 0.5, 0.459], ["C", 0.0, 0.8333, 0.459], ["C", 0.0, 0.3333, 0.459], ["Si", 0.1667, 0.6667, 0.4192], ["Si", 0.3333, 0.0, 0.4192], ["Si", 0.1667, 0.1667, 0.4192], ["Si", 0.3333, 0.5, 0.4192], ["Si", 0.5, 0.8333, 0.4192], ["Si", 0.5, 0.3333, 0.4192], ["Si", 0.6667, 0.6667, 0.4192], ["Si", 0.8333, 0.0, 0.4192], ["Si", 0.6667, 0.1667, 0.4192], ["Si", 0.8333, 0.5, 0.4192], ["Si", 0.0, 0.8333, 0.4192], ["Si", 0.0, 0.3333, 0.4192], ["C", 1.0, 0.5, 0.406], ["C", 0.1667, 0.8333, 0.406], ["C", 0.0, 0.0, 0.406], ["C", 0.1667, 0.3333, 0.406], ["C", 0.3333, 0.6667, 0.406], ["C", 0.3333, 0.1667, 0.406], ["C", 0.5, 0.5, 0.406], ["C", 0.6667, 0.8333, 0.406], ["C", 0.5, 1.0, 0.406], ["C", 0.6667, 0.3333, 0.406], ["C", 0.8333, 0.6667, 0.406], ["C", 0.8333, 0.1667, 0.406], ["Si", 1.0, 0.5, 0.366], ["Si", 0.1667, 0.8333, 0.366], ["Si", 0.0, 0.0, 0.366], ["Si", 0.1667, 0.3333, 0.366], ["Si", 0.3333, 0.6667, 0.366], ["Si", 0.3333, 0.1667, 0.366], ["Si", 0.5, 0.5, 0.366], ["Si", 0.6667, 0.8333, 0.366], ["Si", 0.5, 1.0, 0.366], ["Si", 0.6667, 0.3333, 0.366], ["Si", 0.8333, 0.6667, 0.366], ["Si", 0.8333, 0.1667, 0.366], ["C", 0.1667, 0.6667, 0.3527], ["C", 0.3333, 0.0, 0.3527], ["C", 0.1667, 0.1667, 0.3527], ["C", 0.3333, 0.5, 0.3527], ["C", 0.5, 0.8333, 0.3527], ["C", 0.5, 0.3333, 0.3527], ["C", 0.6667, 0.6667, 0.3527], ["C", 0.8333, 0.0, 0.3527], ["C", 0.6667, 0.1667, 0.3527], ["C", 0.8333, 0.5, 0.3527], ["C", 0.0, 0.8333, 0.3527], ["C", 0.0, 0.3333, 0.3527], ["H", 0.1667, 0.6667, 0.3301], ["H", 0.3333, 0.0, 0.3301], ["H", 0.1667, 0.1667, 0.3301], ["H", 0.3333, 0.5, 0.3301], ["H", 0.5, 0.8333, 0.3301], ["H", 0.5, 0.3333, 0.3301], ["H", 0.6667, 0.6667, 0.3301], ["H", 0.8333, 0.0, 0.3301], ["H", 0.6667, 0.1667, 0.3301], ["H", 0.8333, 0.5, 0.3301], ["H", 0.0, 0.8333, 0.3301], ["H", 0.0, 0.3333, 0.3301], ["Si", 0.0012, 0.5006, 0.9976], ["Si", 0.1725, 0.8413, 0.9982], ["Si", 0.0017, 0.0004, 0.0005], ["Si", 0.1655, 0.3349, 0.0067], ["Si", 0.3329, 0.6727, 0.0011], ["Si", 0.3395, 0.1755, 0.9995], ["Si", 0.4976, 0.5022, 0.9992], ["Si", 0.6583, 0.8318, 0.9994], ["Si", 0.5093, 0.0149, 0.0004], ["Si", 0.6706, 0.3417, 0.999], ["Si", 0.8306, 0.6728, 0.9974], ["Si", 0.8351, 0.1588, 0.9962], ["C", 0.1652, 0.6696, 0.0127], ["C", 0.3367, 0.0071, 0.013], ["C", 0.1686, 0.169, 0.0136], ["C", 0.3328, 0.5035, 0.0136], ["C", 0.4985, 0.8395, 0.0137], ["C", 0.503, 0.3389, 0.0132], ["C", 0.6633, 0.6677, 0.0128], ["C", 0.8321, 0.9963, 0.0128], ["C", 0.6768, 0.1762, 0.0128], ["C", 0.837, 0.507, 0.012], ["C", 0.0023, 0.835, 0.0126], ["C", 0.9972, 0.3323, 0.0126], ["Si", 0.1657, 0.6676, 0.0527], ["Si", 0.3339, 0.0011, 0.0528], ["Si", 0.1669, 0.1662, 0.0539], ["Si", 0.3338, 0.5011, 0.0539], ["Si", 0.4999, 0.8349, 0.0532], ["Si", 0.5014, 0.3343, 0.0529], ["Si", 0.6667, 0.6668, 0.0526], ["Si", 0.8324, 0.999, 0.0526], ["Si", 0.669, 0.1686, 0.0525], ["Si", 0.8342, 0.5017, 0.0522], ["Si", 0.9999, 0.8326, 0.0525], ["Si", 0.9982, 0.3329, 0.0532], ["C", 0.1667, 0.5, 0.0663], ["C", 0.3333, 0.8333, 0.0663], ["C", 0.1667, 1.0, 0.0663], ["C", 0.3333, 0.3333, 0.0663], ["C", 0.5, 0.6667, 0.0663], ["C", 0.5, 0.1667, 0.0663], ["C", 0.6667, 0.5, 0.0663], ["C", 0.8333, 0.8333, 0.0663], ["C", 0.6667, 1.0, 0.0663], ["C", 0.8333, 0.3333, 0.0663], ["C", 0.0, 0.6667, 0.0663], ["C", 0.0, 0.1667, 0.0663], ["Si", 0.1667, 0.5, 0.1063], ["Si", 0.3333, 0.8333, 0.1063], ["Si", 0.1667, 1.0, 0.1063], ["Si", 0.3333, 0.3333, 0.1063], ["Si", 0.5, 0.6667, 0.1063], ["Si", 0.5, 0.1667, 0.1063], ["Si", 0.6667, 0.5, 0.1063], ["Si", 0.8333, 0.8333, 0.1063], ["Si", 0.6667, 1.0, 0.1063], ["Si", 0.8333, 0.3333, 0.1063], ["Si", 0.0, 0.6667, 0.1063], ["Si", 0.0, 0.1667, 0.1063], ["C", 0.1667, 0.6667, 0.1197], ["C", 0.3333, 0.0, 0.1197], ["C", 0.1667, 0.1667, 0.1197], ["C", 0.3333, 0.5, 0.1197], ["C", 0.5, 0.8333, 0.1197], ["C", 0.5, 0.3333, 0.1197], ["C", 0.6667, 0.6667, 0.1197], ["C", 0.8333, 0.0, 0.1197], ["C", 0.6667, 0.1667, 0.1197], ["C", 0.8333, 0.5, 0.1197], ["C", 0.0, 0.8333, 0.1197], ["C", 0.0, 0.3333, 0.1197], ["Si", 0.1667, 0.6667, 0.1595], ["Si", 0.3333, 0.0, 0.1595], ["Si", 0.1667, 0.1667, 0.1595], ["Si", 0.3333, 0.5, 0.1595], ["Si", 0.5, 0.8333, 0.1595], ["Si", 0.5, 0.3333, 0.1595], ["Si", 0.6667, 0.6667, 0.1595], ["Si", 0.8333, 0.0, 0.1595], ["Si", 0.6667, 0.1667, 0.1595], ["Si", 0.8333, 0.5, 0.1595], ["Si", 0.0, 0.8333, 0.1595], ["Si", 0.0, 0.3333, 0.1595], ["C", 1.0, 0.5, 0.1727], ["C", 0.1667, 0.8333, 0.1727], ["C", 0.0, 0.0, 0.1727], ["C", 0.1667, 0.3333, 0.1727], ["C", 0.3333, 0.6667, 0.1727], ["C", 0.3333, 0.1667, 0.1727], ["C", 0.5, 0.5, 0.1727], ["C", 0.6667, 0.8333, 0.1727], ["C", 0.5, 1.0, 0.1727], ["C", 0.6667, 0.3333, 0.1727], ["C", 0.8333, 0.6667, 0.1727], ["C", 0.8333, 0.1667, 0.1727], ["Si", 1.0, 0.5, 0.2127], ["Si", 0.1667, 0.8333, 0.2127], ["Si", 0.0, 0.0, 0.2127], ["Si", 0.1667, 0.3333, 0.2127], ["Si", 0.3333, 0.6667, 0.2127], ["Si", 0.3333, 0.1667, 0.2127], ["Si", 0.5, 0.5, 0.2127], ["Si", 0.6667, 0.8333, 0.2127], ["Si", 0.5, 1.0, 0.2127], ["Si", 0.6667, 0.3333, 0.2127], ["Si", 0.8333, 0.6667, 0.2127], ["Si", 0.8333, 0.1667, 0.2127], ["C", 0.1667, 0.6667, 0.226], ["C", 0.3333, 0.0, 0.226], ["C", 0.1667, 0.1667, 0.226], ["C", 0.3333, 0.5, 0.226], ["C", 0.5, 0.8333, 0.226], ["C", 0.5, 0.3333, 0.226], ["C", 0.6667, 0.6667, 0.226], ["C", 0.8333, 0.0, 0.226], ["C", 0.6667, 0.1667, 0.226], ["C", 0.8333, 0.5, 0.226], ["C", 0.0, 0.8333, 0.226], ["C", 0.0, 0.3333, 0.226], ["H", 0.1667, 0.6667, 0.2486], ["H", 0.3333, 0.0, 0.2486], ["H", 0.1667, 0.1667, 0.2486], ["H", 0.3333, 0.5, 0.2486], ["H", 0.5, 0.8333, 0.2486], ["H", 0.5, 0.3333, 0.2486], ["H", 0.6667, 0.6667, 0.2486], ["H", 0.8333, 0.0, 0.2486], ["H", 0.6667, 0.1667, 0.2486], ["H", 0.8333, 0.5, 0.2486], ["H", 0.0, 0.8333, 0.2486], ["H", 0.0, 0.3333, 0.2486], ["Dy", 0.6917, 0.3258, 0.7646], ["Dy", 0.49, 0.2143, 0.8805], ["Dy", 0.3872, 0.8685, 0.9417], ["O", 0.6726, 0.358, 0.9643], ["Dy", 0.3272, 0.6754, 0.8228], ["O", 0.6604, 0.8194, 0.6141], ["O", 0.7495, 0.6799, 0.6789], ["O", 0.4607, 0.5927, 0.8434], ["N", 0.5572, 0.0712, 0.7381], ["Dy", 0.9548, 0.1166, 0.8169], ["N", 0.6759, 0.2973, 0.6781], ["O", 0.6894, 0.7325, 0.9047], ["N", 0.8173, 0.6496, 0.6177], ["O", 0.3253, 0.2472, 0.8573], ["Dy", 0.6708, 0.7271, 0.8121], ["Dy", 0.2061, 0.4933, 0.9374], ["O", 0.9768, 0.6052, 0.6755], ["Dy", 0.2171, 0.4448, 0.6466], ["O", 0.1133, 0.3249, 0.8411], ["N", 0.5031, 0.9787, 0.6154], ["O", 0.2739, 0.2914, 0.6683], ["Dy", 0.7628, 0.5001, 0.7027], ["O", 0.2708, 0.7524, 0.7266], ["Dy", 0.0129, 0.6975, 0.8126], ["Dy", 0.1204, 0.5539, 0.703], ["O", 0.4987, 0.1283, 0.8402], ["O", 0.637, 0.8263, 0.9654], ["O", 0.2968, 0.6887, 0.9098], ["O", 0.2098, 0.4247, 0.7327], ["Dy", 0.0769, 0.0186, 0.7624], ["O", 0.6957, 0.977, 0.6803], ["Dy", 0.7048, 0.9913, 0.7632], ["O", 0.9738, 0.9914, 0.613], ["O", 0.3482, 0.0122, 0.9068], ["O", 0.8687, 0.4931, 0.7905], ["Dy", 0.1945, 0.0433, 0.9368], ["Dy", 0.4625, 0.8516, 0.6999], ["N", 0.5694, 0.3989, 0.734], ["O", 0.0247, 0.0389, 0.904], ["N", 0.5104, 0.8601, 0.7969], ["O", 0.4322, 0.8292, 0.8589], ["Dy", 0.7959, 0.208, 0.7031], ["Dy", 0.6267, 0.6279, 0.6383], ["N", 0.7075, 0.3711, 0.8996], ["Dy", 0.808, 0.0221, 0.6379], ["O", 0.7779, 0.9343, 0.8438], ["Dy", 0.825, 0.9309, 0.9405], ["Dy", 0.4734, 0.6645, 0.8862], ["O", 0.8478, 0.9048, 0.7845], ["O", 0.2241, 0.1117, 0.7265], ["O", 0.8132, 0.6747, 0.8352], ["Dy", 0.899, 0.8286, 0.8709], ["Dy", 0.61, 0.0071, 0.8325], ["O", 0.3913, 0.9922, 0.6737], ["Dy", 0.1239, 0.2275, 0.7041], ["Dy", 0.1743, 0.1196, 0.6366], ["N", 0.821, 0.6822, 0.961], ["Dy", 0.2236, 0.8136, 0.8762], ["N", 0.3226, 0.6567, 0.671], ["Dy", 0.4527, 0.5275, 0.7431], ["Dy", 0.8718, 0.4025, 0.6421], ["O", 0.9851, 0.9861, 0.6699], ["Dy", 0.8074, 0.2953, 0.9385], ["Dy", 0.3146, 0.8099, 0.6377], ["O", 0.9945, 0.6886, 0.8952], ["O", 0.527, 0.0401, 0.9666], ["Dy", 0.5288, 0.1614, 0.6402], ["N", 0.0065, 0.487, 0.9613], ["O", 0.3363, 0.1905, 0.9655], ["O", 0.4763, 0.4976, 0.9651], ["N", 0.1556, 0.8587, 0.618], ["N", 0.1874, 0.8542, 0.9613], ["Dy", 0.445, 0.1703, 0.711], ["O", 0.0611, 0.5186, 0.6143], ["O", 0.3302, 0.4378, 0.9055], ["Dy", 0.635, 0.5171, 0.9359], ["O", 0.5926, 0.7692, 0.7292], ["O", 0.1829, 0.6375, 0.7873], ["O", 0.4573, 0.4827, 0.6127], ["O", 0.4734, 0.5407, 0.7885], ["Dy", 0.9744, 0.7765, 0.6497], ["Dy", 0.9231, 0.4724, 0.8759], ["N", 0.1101, 0.8954, 0.8482], ["N", 0.1723, 0.1723, 0.7969], ["O", 0.3635, 0.1748, 0.6124], ["O", 0.1579, 0.2935, 0.612], ["N", 0.8816, 0.4061, 0.7329], ["N", 0.844, 0.1402, 0.9607], ["O", 0.6724, 0.345, 0.6134], ["O", 0.1732, 0.9023, 0.785], ["O", 0.9097, 0.0722, 0.73], ["O", 0.114, 0.6237, 0.8461], ["Dy", 0.1425, 0.2644, 0.8831], ["O", 0.0133, 0.3714, 0.9037], ["Dy", 0.0123, 0.4172, 0.7714], ["Dy", 0.3358, 0.857, 0.7654], ["Dy", 0.7965, 0.8763, 0.7023], ["N", 0.01, 0.3316, 0.6761], ["O", 0.0178, 0.0046, 0.9661], ["Dy", 0.2701, 0.059, 0.8227], ["Dy", 0.9985, 0.6699, 0.9413], ["Dy", 0.3233, 0.3747, 0.8209], ["N", 0.8223, 0.1859, 0.7924], ["O", 0.3309, 0.6705, 0.9666], ["N", 0.8326, 0.2038, 0.616]]}, "structure_after_r2scan": {"lattice_angstrom": [[9.228, 5.328, 0.0], [-9.228, 5.328, 0.0], [0.0, 0.0, 47.357]], "sites_fractional": [["Si", 0.9951, 0.5022, 0.5796], ["Si", 0.1646, 0.8361, 0.5822], ["Si", 0.0034, 0.0031, 0.5785], ["Si", 0.1567, 0.3338, 0.5797], ["Si", 0.333, 0.6677, 0.5703], ["Si", 0.3357, 0.1712, 0.5792], ["Si", 0.496, 0.4985, 0.5789], ["Si", 0.6661, 0.8325, 0.5793], ["Si", 0.4918, 0.9926, 0.579], ["Si", 0.6664, 0.3376, 0.5793], ["Si", 0.8272, 0.6683, 0.5803], ["Si", 0.823, 0.1648, 0.5816], ["C", 0.1652, 0.6691, 0.5665], ["C", 0.3287, 0.0001, 0.5661], ["C", 0.1674, 0.172, 0.566], ["C", 0.3282, 0.4974, 0.5656], ["C", 0.5016, 0.8327, 0.5642], ["C", 0.4996, 0.3362, 0.5654], ["C", 0.6608, 0.6655, 0.5655], ["C", 0.8326, 0.0013, 0.5668], ["C", 0.6602, 0.1651, 0.5661], ["C", 0.8323, 0.5036, 0.5656], ["C", 0.9987, 0.8336, 0.5664], ["C", 0.9926, 0.3334, 0.5664], ["Si", 0.1657, 0.6674, 0.5251], ["Si", 0.332, 0.0003, 0.5263], ["Si", 0.1667, 0.1675, 0.526], ["Si", 0.3326, 0.4987, 0.5248], ["Si", 0.5015, 0.8338, 0.5244], ["Si", 0.5006, 0.3338, 0.5258], ["Si", 0.6661, 0.6663, 0.5258], ["Si", 0.8334, 0.0002, 0.5263], ["Si", 0.6655, 0.1667, 0.5263], ["Si", 0.8328, 0.5001, 0.526], ["Si", 0.0002, 0.8336, 0.5264], ["Si", 0.9972, 0.3323, 0.5263], ["C", 0.1667, 0.5, 0.5123], ["C", 0.3333, 0.8333, 0.5123], ["C", 0.1667, 1.0, 0.5123], ["C", 0.3333, 0.3333, 0.5123], ["C", 0.5, 0.6667, 0.5123], ["C", 0.5, 0.1667, 0.5123], ["C", 0.6667, 0.5, 0.5123], ["C", 0.8333, 0.8333, 0.5123], ["C", 0.6667, 1.0, 0.5123], ["C", 0.8333, 0.3333, 0.5123], ["C", 0.0, 0.6667, 0.5123], ["C", 0.0, 0.1667, 0.5123], ["Si", 0.1667, 0.5, 0.4723], ["Si", 0.3333, 0.8333, 0.4723], ["Si", 0.1667, 1.0, 0.4723], ["Si", 0.3333, 0.3333, 0.4723], ["Si", 0.5, 0.6667, 0.4723], ["Si", 0.5, 0.1667, 0.4723], ["Si", 0.6667, 0.5, 0.4723], ["Si", 0.8333, 0.8333, 0.4723], ["Si", 0.6667, 1.0, 0.4723], ["Si", 0.8333, 0.3333, 0.4723], ["Si", 0.0, 0.6667, 0.4723], ["Si", 0.0, 0.1667, 0.4723], ["C", 0.1667, 0.6667, 0.459], ["C", 0.3333, 0.0, 0.459], ["C", 0.1667, 0.1667, 0.459], ["C", 0.3333, 0.5, 0.459], ["C", 0.5, 0.8333, 0.459], ["C", 0.5, 0.3333, 0.459], ["C", 0.6667, 0.6667, 0.459], ["C", 0.8333, 0.0, 0.459], ["C", 0.6667, 0.1667, 0.459], ["C", 0.8333, 0.5, 0.459], ["C", 0.0, 0.8333, 0.459], ["C", 0.0, 0.3333, 0.459], ["Si", 0.1667, 0.6667, 0.4192], ["Si", 0.3333, 0.0, 0.4192], ["Si", 0.1667, 0.1667, 0.4192], ["Si", 0.3333, 0.5, 0.4192], ["Si", 0.5, 0.8333, 0.4192], ["Si", 0.5, 0.3333, 0.4192], ["Si", 0.6667, 0.6667, 0.4192], ["Si", 0.8333, 0.0, 0.4192], ["Si", 0.6667, 0.1667, 0.4192], ["Si", 0.8333, 0.5, 0.4192], ["Si", 0.0, 0.8333, 0.4192], ["Si", 0.0, 0.3333, 0.4192], ["C", 1.0, 0.5, 0.406], ["C", 0.1667, 0.8333, 0.406], ["C", 0.0, 0.0, 0.406], ["C", 0.1667, 0.3333, 0.406], ["C", 0.3333, 0.6667, 0.406], ["C", 0.3333, 0.1667, 0.406], ["C", 0.5, 0.5, 0.406], ["C", 0.6667, 0.8333, 0.406], ["C", 0.5, 1.0, 0.406], ["C", 0.6667, 0.3333, 0.406], ["C", 0.8333, 0.6667, 0.406], ["C", 0.8333, 0.1667, 0.406], ["Si", 1.0, 0.5, 0.366], ["Si", 0.1667, 0.8333, 0.366], ["Si", 0.0, 0.0, 0.366], ["Si", 0.1667, 0.3333, 0.366], ["Si", 0.3333, 0.6667, 0.366], ["Si", 0.3333, 0.1667, 0.366], ["Si", 0.5, 0.5, 0.366], ["Si", 0.6667, 0.8333, 0.366], ["Si", 0.5, 1.0, 0.366], ["Si", 0.6667, 0.3333, 0.366], ["Si", 0.8333, 0.6667, 0.366], ["Si", 0.8333, 0.1667, 0.366], ["C", 0.1667, 0.6667, 0.3527], ["C", 0.3333, 0.0, 0.3527], ["C", 0.1667, 0.1667, 0.3527], ["C", 0.3333, 0.5, 0.3527], ["C", 0.5, 0.8333, 0.3527], ["C", 0.5, 0.3333, 0.3527], ["C", 0.6667, 0.6667, 0.3527], ["C", 0.8333, 0.0, 0.3527], ["C", 0.6667, 0.1667, 0.3527], ["C", 0.8333, 0.5, 0.3527], ["C", 0.0, 0.8333, 0.3527], ["C", 0.0, 0.3333, 0.3527], ["H", 0.1667, 0.6667, 0.3301], ["H", 0.3333, 0.0, 0.3301], ["H", 0.1667, 0.1667, 0.3301], ["H", 0.3333, 0.5, 0.3301], ["H", 0.5, 0.8333, 0.3301], ["H", 0.5, 0.3333, 0.3301], ["H", 0.6667, 0.6667, 0.3301], ["H", 0.8333, 0.0, 0.3301], ["H", 0.6667, 0.1667, 0.3301], ["H", 0.8333, 0.5, 0.3301], ["H", 0.0, 0.8333, 0.3301], ["H", 0.0, 0.3333, 0.3301], ["Si", 0.9984, 0.4963, 0.9977], ["Si", 0.172, 0.8376, 0.9984], ["Si", 0.001, 0.9971, 0.0005], ["Si", 0.165, 0.3317, 0.0082], ["Si", 0.3298, 0.6667, 0.0007], ["Si", 0.338, 0.1722, 0.9995], ["Si", 0.4965, 0.4985, 0.9992], ["Si", 0.656, 0.8283, 0.9992], ["Si", 0.507, 0.0115, 1.0], ["Si", 0.6685, 0.3381, 0.9993], ["Si", 0.8291, 0.6697, 0.9975], ["Si", 0.8349, 0.1555, 0.9962], ["C", 0.1636, 0.6657, 0.0125], ["C", 0.3357, 0.0045, 0.0129], ["C", 0.1673, 0.1658, 0.0136], ["C", 0.3323, 0.5005, 0.0137], ["C", 0.4959, 0.8357, 0.0132], ["C", 0.5013, 0.3356, 0.0132], ["C", 0.662, 0.6653, 0.0127], ["C", 0.8312, 0.9931, 0.0126], ["C", 0.675, 0.1727, 0.0125], ["C", 0.8352, 0.5037, 0.012], ["C", 0.0015, 0.8322, 0.0125], ["C", 0.9966, 0.3292, 0.0124], ["Si", 0.1654, 0.667, 0.0526], ["Si", 0.3339, 0.0007, 0.0527], ["Si", 0.1667, 0.1656, 0.0541], ["Si", 0.3339, 0.5007, 0.0542], ["Si", 0.4991, 0.8342, 0.0529], ["Si", 0.5011, 0.3337, 0.0529], ["Si", 0.6665, 0.6663, 0.0525], ["Si", 0.832, 0.998, 0.0526], ["Si", 0.6687, 0.1678, 0.0524], ["Si", 0.8341, 0.5015, 0.0522], ["Si", 0.9996, 0.832, 0.0525], ["Si", 0.9981, 0.3324, 0.0535], ["C", 0.1667, 0.5, 0.0663], ["C", 0.3333, 0.8333, 0.0663], ["C", 0.1667, 1.0, 0.0663], ["C", 0.3333, 0.3333, 0.0663], ["C", 0.5, 0.6667, 0.0663], ["C", 0.5, 0.1667, 0.0663], ["C", 0.6667, 0.5, 0.0663], ["C", 0.8333, 0.8333, 0.0663], ["C", 0.6667, 1.0, 0.0663], ["C", 0.8333, 0.3333, 0.0663], ["C", 0.0, 0.6667, 0.0663], ["C", 0.0, 0.1667, 0.0663], ["Si", 0.1667, 0.5, 0.1063], ["Si", 0.3333, 0.8333, 0.1063], ["Si", 0.1667, 1.0, 0.1063], ["Si", 0.3333, 0.3333, 0.1063], ["Si", 0.5, 0.6667, 0.1063], ["Si", 0.5, 0.1667, 0.1063], ["Si", 0.6667, 0.5, 0.1063], ["Si", 0.8333, 0.8333, 0.1063], ["Si", 0.6667, 1.0, 0.1063], ["Si", 0.8333, 0.3333, 0.1063], ["Si", 0.0, 0.6667, 0.1063], ["Si", 0.0, 0.1667, 0.1063], ["C", 0.1667, 0.6667, 0.1197], ["C", 0.3333, 0.0, 0.1197], ["C", 0.1667, 0.1667, 0.1197], ["C", 0.3333, 0.5, 0.1197], ["C", 0.5, 0.8333, 0.1197], ["C", 0.5, 0.3333, 0.1197], ["C", 0.6667, 0.6667, 0.1197], ["C", 0.8333, 0.0, 0.1197], ["C", 0.6667, 0.1667, 0.1197], ["C", 0.8333, 0.5, 0.1197], ["C", 0.0, 0.8333, 0.1197], ["C", 0.0, 0.3333, 0.1197], ["Si", 0.1667, 0.6667, 0.1595], ["Si", 0.3333, 0.0, 0.1595], ["Si", 0.1667, 0.1667, 0.1595], ["Si", 0.3333, 0.5, 0.1595], ["Si", 0.5, 0.8333, 0.1595], ["Si", 0.5, 0.3333, 0.1595], ["Si", 0.6667, 0.6667, 0.1595], ["Si", 0.8333, 0.0, 0.1595], ["Si", 0.6667, 0.1667, 0.1595], ["Si", 0.8333, 0.5, 0.1595], ["Si", 0.0, 0.8333, 0.1595], ["Si", 0.0, 0.3333, 0.1595], ["C", 1.0, 0.5, 0.1727], ["C", 0.1667, 0.8333, 0.1727], ["C", 0.0, 0.0, 0.1727], ["C", 0.1667, 0.3333, 0.1727], ["C", 0.3333, 0.6667, 0.1727], ["C", 0.3333, 0.1667, 0.1727], ["C", 0.5, 0.5, 0.1727], ["C", 0.6667, 0.8333, 0.1727], ["C", 0.5, 1.0, 0.1727], ["C", 0.6667, 0.3333, 0.1727], ["C", 0.8333, 0.6667, 0.1727], ["C", 0.8333, 0.1667, 0.1727], ["Si", 1.0, 0.5, 0.2127], ["Si", 0.1667, 0.8333, 0.2127], ["Si", 0.0, 0.0, 0.2127], ["Si", 0.1667, 0.3333, 0.2127], ["Si", 0.3333, 0.6667, 0.2127], ["Si", 0.3333, 0.1667, 0.2127], ["Si", 0.5, 0.5, 0.2127], ["Si", 0.6667, 0.8333, 0.2127], ["Si", 0.5, 1.0, 0.2127], ["Si", 0.6667, 0.3333, 0.2127], ["Si", 0.8333, 0.6667, 0.2127], ["Si", 0.8333, 0.1667, 0.2127], ["C", 0.1667, 0.6667, 0.226], ["C", 0.3333, 0.0, 0.226], ["C", 0.1667, 0.1667, 0.226], ["C", 0.3333, 0.5, 0.226], ["C", 0.5, 0.8333, 0.226], ["C", 0.5, 0.3333, 0.226], ["C", 0.6667, 0.6667, 0.226], ["C", 0.8333, 0.0, 0.226], ["C", 0.6667, 0.1667, 0.226], ["C", 0.8333, 0.5, 0.226], ["C", 0.0, 0.8333, 0.226], ["C", 0.0, 0.3333, 0.226], ["H", 0.1667, 0.6667, 0.2486], ["H", 0.3333, 0.0, 0.2486], ["H", 0.1667, 0.1667, 0.2486], ["H", 0.3333, 0.5, 0.2486], ["H", 0.5, 0.8333, 0.2486], ["H", 0.5, 0.3333, 0.2486], ["H", 0.6667, 0.6667, 0.2486], ["H", 0.8333, 0.0, 0.2486], ["H", 0.6667, 0.1667, 0.2486], ["H", 0.8333, 0.5, 0.2486], ["H", 0.0, 0.8333, 0.2486], ["H", 0.0, 0.3333, 0.2486], ["Dy", 0.6865, 0.2581, 0.7627], ["Dy", 0.4806, 0.1849, 0.8794], ["Dy", 0.388, 0.8548, 0.9418], ["O", 0.6703, 0.353, 0.9646], ["Dy", 0.3112, 0.6352, 0.8241], ["O", 0.6652, 0.8303, 0.6143], ["O", 0.7654, 0.6133, 0.6772], ["O", 0.4438, 0.5516, 0.8428], ["N", 0.5784, 0.0092, 0.7349], ["Dy", 0.9479, 0.0505, 0.8174], ["N", 0.7185, 0.2395, 0.6775], ["O", 0.6754, 0.7056, 0.9048], ["N", 0.8086, 0.6703, 0.6156], ["O", 0.3198, 0.2145, 0.8554], ["Dy", 0.6562, 0.6652, 0.8149], ["Dy", 0.1914, 0.4781, 0.9361], ["O", 0.0031, 0.5328, 0.6772], ["Dy", 0.2982, 0.3764, 0.6466], ["O", 0.099, 0.281, 0.8375], ["N", 0.4738, 0.9521, 0.6135], ["O", 0.3198, 0.2006, 0.6741], ["Dy", 0.7863, 0.4361, 0.7014], ["O", 0.2924, 0.6853, 0.7251], ["Dy", 0.9921, 0.6631, 0.8138], ["Dy", 0.1605, 0.4853, 0.7017], ["O", 0.4919, 0.0844, 0.8408], ["O", 0.6337, 0.8232, 0.965], ["O", 0.2874, 0.67, 0.9095], ["O", 0.255, 0.3654, 0.7262], ["Dy", 0.0762, 0.9588, 0.7629], ["O", 0.7093, 0.887, 0.6772], ["Dy", 0.6979, 0.9187, 0.7633], ["O", 0.0231, 0.0158, 0.6133], ["O", 0.3393, 0.9874, 0.9062], ["O", 0.8578, 0.4393, 0.7925], ["Dy", 0.1954, 0.0334, 0.9369], ["Dy", 0.4873, 0.7965, 0.6996], ["N", 0.584, 0.3359, 0.7316], ["O", 0.0133, 0.0181, 0.9033], ["N", 0.5006, 0.8057, 0.7962], ["O", 0.4189, 0.7929, 0.8584], ["Dy", 0.8131, 0.1427, 0.7062], ["Dy", 0.6369, 0.6507, 0.6416], ["N", 0.6911, 0.3498, 0.9001], ["Dy", 0.8534, 0.0045, 0.6398], ["O", 0.7621, 0.8811, 0.8447], ["Dy", 0.8256, 0.9252, 0.9409], ["Dy", 0.4606, 0.6354, 0.8858], ["O", 0.8495, 0.8335, 0.788], ["O", 0.2358, 0.0272, 0.729], ["O", 0.7999, 0.6166, 0.8405], ["Dy", 0.8863, 0.798, 0.873], ["Dy", 0.6087, 0.9677, 0.8301], ["O", 0.4066, 0.9366, 0.6736], ["Dy", 0.1438, 0.1522, 0.7043], ["Dy", 0.1892, 0.0187, 0.6418], ["N", 0.8205, 0.6791, 0.9609], ["Dy", 0.2146, 0.7871, 0.8763], ["N", 0.3571, 0.5947, 0.6678], ["Dy", 0.4796, 0.4714, 0.742], ["Dy", 0.9409, 0.3463, 0.6449], ["O", 0.0035, 0.9268, 0.672], ["Dy", 0.7987, 0.2854, 0.939], ["Dy", 0.3292, 0.7797, 0.639], ["O", 0.9864, 0.6682, 0.896], ["O", 0.5226, 0.0343, 0.966], ["Dy", 0.5847, 0.1517, 0.6375], ["N", 0.9976, 0.4773, 0.9611], ["O", 0.3321, 0.1845, 0.9654], ["O", 0.4757, 0.4919, 0.9652], ["N", 0.1596, 0.8242, 0.619], ["N", 0.189, 0.8474, 0.9614], ["Dy", 0.4472, 0.1105, 0.7074], ["O", 0.0011, 0.5209, 0.6142], ["O", 0.3082, 0.4131, 0.9041], ["Dy", 0.6323, 0.507, 0.9363], ["O", 0.6129, 0.7144, 0.7299], ["O", 0.1837, 0.5776, 0.7855], ["O", 0.4734, 0.494, 0.6138], ["O", 0.493, 0.4799, 0.7883], ["Dy", 0.96, 0.6661, 0.644], ["Dy", 0.897, 0.4558, 0.8753], ["N", 0.0926, 0.8667, 0.8474], ["N", 0.1676, 0.122, 0.7957], ["O", 0.3455, 0.1808, 0.6138], ["O", 0.1494, 0.3477, 0.6142], ["N", 0.8865, 0.3338, 0.7357], ["N", 0.8467, 0.1353, 0.9606], ["O", 0.67, 0.3432, 0.6135], ["O", 0.1737, 0.8453, 0.7868], ["O", 0.9253, 0.0028, 0.7315], ["O", 0.1007, 0.5982, 0.8455], ["Dy", 0.1233, 0.2432, 0.8819], ["O", 0.0001, 0.3552, 0.9016], ["Dy", 0.9944, 0.3611, 0.7782], ["Dy", 0.3258, 0.7907, 0.7639], ["Dy", 0.8208, 0.8093, 0.7024], ["N", 0.0309, 0.2446, 0.6763], ["O", 0.0191, 0.0002, 0.9659], ["Dy", 0.2681, 0.0177, 0.8222], ["Dy", 0.9972, 0.664, 0.9421], ["Dy", 0.3124, 0.3312, 0.8187], ["N", 0.802, 0.1093, 0.7951], ["O", 0.322, 0.6552, 0.9662], ["N", 0.8065, 0.1582, 0.6177]]}, "definitions": "The barrier for holes is the channel's valence edge less the insulator's, and that for electrons is the insulator's conduction edge less the channel's. By our own rule, the glass's valence edge passes over one filled level for every 20 anions, which in oxides usually puts it 0.2 to 0.7 eV under the highest, and with nitrogen can put it further. Its conduction edge passes over up to as many empty levels that are spread over fewer than ten atoms.", "run_times": ["r²SCAN and HSE06 on the channel's crystal in our DFT code (8 atoms): 8 s on 16 vCPUs (Intel Xeon).", "melt, quench and vibrations of the glass with PET-MAD, 6 runs (99 atoms): 1,450 to 2,124 s each on 4 vCPUs (AMD EPYC).", "r²SCAN relaxation of the glass in our DFT code, 6 runs (99 atoms): 302 to 860 s each on 16 vCPUs (Intel Xeon).", "levels of the glass in our DFT code, once with HSE06 and twice with dielectric-dependent PBE0, 6 runs (99 atoms): 347 to 723 s each on 16 vCPUs (Intel Xeon).", "melt and quench of the insulator on the channel with PET-MAD, 10 runs (273 atoms): 664 to 1,235 s each on 16 vCPUs (AMD EPYC, Intel Xeon).", "r²SCAN relaxation of the stack in our DFT code, 10 runs (369 atoms): 326 to 943 s each on 16 vCPUs (Intel Xeon)."]}